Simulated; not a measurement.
{"formula": "Sc2Pd2Al3", "space_group": "C2/m", "property": "orbital make-up of the electronic states", "method": {"name": "r²SCAN, with Löwdin's projections of the states", "program": "our DFT code", "known_error": "In our tests on 61 crystals, our DFT code and VASP agreed within 0.05 eV on a centre and 1 point on a share nine times in ten, but another choice of orbitals often changes a share by 10 to 60% of itself, and typically moves a centre by 0.1 eV, or by 0.3 for an early metal's d and 0.7 for a metal's p."}, "notes": ["Our DFT code projects the states on free atoms' orbitals, made orthogonal by Löwdin's method, and our own script averages over energy, so counts and shares are approximate.", "A shell's centre is the mean energy of the middle 80% of its filled states, over all its element's atoms, and its marks are the means around their 10% and 90% points. Its count includes its share of the bonds, so a formally empty shell has one too.", "Energies are from the Fermi level, and states are counted down to −12 eV, or −17 for Sc 3d and Al 3p. A shell may have gaps between its marks, so its centre is a mean and needn't be a level. Weight in a distant band can pull a mark far out, and the centre too.", "Densities of states are of both spins, and are converged to about 5%, except beside narrow peaks and in dips. Those at the Fermi level are averaged over about 0.1 eV, so beside a steep edge they take in its tail.", "The rest of the states lies in shells that aren't named, such as most elements' outer s, or in no orbital, as between the atoms. Most metals' empty p shells aren't projected on, so their neighbours' counts and shares take in part of that weight.", "The d shell of Sc is wide enough to take in part of the neighbours' states, so its weight in the filled states and at the Fermi level can be too high."], "structure": {"cell": {"a": 9.578, "b": 4.216, "c": 6.565, "beta": 112.93}, "sites": [["Sc", "4i", 0.3527, 0, 0.2217], ["Pd", "4i", 0.3631, 0, 0.7871], ["Al", "2a", 0, 0, 0], ["Al", "4i", 0.1229, 0, 0.444]], "relaxed_in": "r²SCAN", "starting_structure": "a calculated one from the Alexandria database"}, "values": {"filled_shells": {"Sc 3d": {"electrons_per_atom": 1.7, "centre_eV": -1.91, "lower_mark_eV": -5.2, "upper_mark_eV": -0.2}, "Pd 4d": {"electrons_per_atom": 9.3, "centre_eV": -4.09, "lower_mark_eV": -5.3, "upper_mark_eV": -2.7}, "Al 3p": {"electrons_per_atom": 2.4, "centre_eV": -3.13, "lower_mark_eV": -6.6, "upper_mark_eV": -0.6}}, "states_at_the_fermi_level_per_eV_per_atom": 0.6, "mean_states_per_eV_per_atom_in_ranges_from_the_fermi_level": {"−1.5 to 0 eV": 0.51, "−0.3 to 0 eV": 0.61, "0 to 0.3 eV": 0.6, "0 to 1.5 eV": 0.61}, "shares_at_the_fermi_level_percent": {"Sc 3d": 49, "Al 3p": 29, "Pd 4d": 8, "the rest": 13}, "states_at_the_fermi_level_per_eV_per_atom_of_its_element": {"Sc 3d": 1.04, "Pd 4d": 0.18, "Al 3p": 0.41}}, "ground_state": {"method": "r²SCAN", "program": "our DFT code", "energy_above_hull_meV_per_atom": 46, "magnetic_order": "none"}, "notes_on_the_results": {"notes": ["Within 1.5 eV of the Fermi level the density of states, per eV and atom and averaged over about 0.1 eV, is highest (0.87) at +1.15 eV. Within 1.5 eV of the Fermi level it is lowest (0.43) at −0.65 eV."]}, "run_times": {"this_property": ["Our DFT code, r²SCAN single point with density of states (7 atoms, 486 k-points, 3,179-point k-mesh for the density of states): 28 s on 16 vCPUs (AMD EPYC)."]}}